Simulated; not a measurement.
{"formula": "BaAg2GeSe2S2", "space_group": "C2", "property": "relaxed structure and formation energy", "method": {"name": "r²SCAN+rVV10", "program": "dft"}, "notes": ["A learned potential took the relaxation's first steps, and DFT finished it. No distortion of lower symmetry was looked for, except any that an order of spins or orbitals brings, so the crystal may be unstable against one.", "The hull is built from a list of measured and predicted phases of these elements, in the same method. Most of those were relaxed by a learned potential and then loosely by DFT, which in a few left the potential's cell as it was.", "In our tests the cohesive energies of 22 transition metals missed by 0.4 eV per atom on average, and a compound carries its elements' errors in proportion.", "The formation energy is relative to fcc Ag, bcc Ba, diamond Ge, trigonal Se and orthorhombic S₈.", "Our list of phases has no other structure of this formula, so none was compared.", "r²SCAN+rVV10 puts Cu's and Ag's filled d levels too high, so such a compound's gap is typically 0.6 to 1.1 eV too narrow, and can close."], "caution": "Some of these results are doubtful; see the notes after them.", "structure": {"cell": {"a": 10.665, "b": 6.97, "c": 6.965, "beta": 130.15}, "sites": [["Ag", "4c", 0.2494, 0, 0.2636], ["Ba", "2a", 0, 0.5124, 0], ["Ge", "2b", 0, 0.9894, 0.5], ["Se", "4c", 0.1561, 0.1923, 0.8527], ["S", "4c", 0.1586, 0.8083, 0.4717]], "relaxed_in": "r²SCAN+rVV10", "before_relaxation": {"source": "a calculated one from the Open Quantum Materials Database", "space_group": "C2", "cell": {"a": 10.904, "b": 7.027, "c": 7.03, "beta": 129.35}, "sites": [["Ag", "4c", 0.2497, 0, 0.2636], ["Ba", "2a", 0, 0.5056, 0], ["Ge", "2b", 0, 0.9836, 0.5], ["Se", "4c", 0.1586, 0.1869, 0.8516], ["S", "4c", 0.1564, 0.8042, 0.4673]]}}, "values": {"formation_energy_eV_per_atom": -0.88, "energy_above_hull_meV_per_atom": 7, "cohesive_energy_eV_per_atom": 3.9, "band_gap_eV": 0.66, "gap_is_direct": false, "least_direct_gap_eV": 1.07, "density_g_per_cm3": 5.44, "volume_Å3_per_atom": 24.74, "magnetic_order": "none", "dimensions_of_bonding": 3, "is_polar": true, "nearest_neighbours_Å": {"Ge–S": 2.22, "Ge–Se": 2.35, "Ag–S": 2.57, "Ba–S": 3.28}, "neighbours": {"Ag": "2 S at 2.57 and 2.58 Å and 2 Se at 2.70 and 2.71 Å [AgS₂Se₂, with angles of 92 to 147°]", "Ba": "4 S (2 at 3.28 and 2 at 3.40 Å) and 4 Se (2 at 3.32 and 2 at 3.35 Å) [BaS₄Se₄ triangular dodecahedron]", "Ge": "2 S at 2.22 Å and 2 Se at 2.35 Å [GeS₂Se₂ tetrahedron]", "Se": "1 Ge at 2.35 Å, 2 Ag at 2.70 and 2.71 Å and 2 Ba at 3.32 and 3.35 Å", "S": "1 Ge at 2.22 Å, 2 Ag at 2.57 and 2.58 Å and 2 Ba at 3.28 and 3.40 Å"}, "shortest_distances_of_other_pairs_Å": {"Ag–Ge": 3.93, "Ag–Ba": 3.96}, "lowest_mixture_of_other_formulas": [{"formula": "BaAg2GeS4", "space_group": "I-42m", "share_of_atoms": 0.5, "formation_energy_eV_per_atom": -0.934, "structure_is_from": "the Materials Project"}, {"formula": "BaAg2GeSe4", "space_group": "I222", "share_of_atoms": 0.5, "formation_energy_eV_per_atom": -0.84, "structure_is_from": "the Materials Project"}], "energy_above_that_mixture_meV_per_atom": 7}, "notes_on_the_results": {"notes": ["With a gap as narrow as this crystal's, r²SCAN+rVV10 can put the wrong valley lowest, as it does in Ge.", "Through its 2 Se and 2 S, Ag shares edges with 4 Ba, and corners with 4 Ag (Ag–S/Se–Ag 137 to 139°) and 4 Ge. Through its 4 Se and 4 S, Ba shares edges with 8 Ag and 2 Ge, and corners with 8 Ba and 4 Ge. Through its 2 Se and 2 S, Ge shares edges with 2 Ba, and corners with 8 Ag and 4 Ba.", "No moments survive from a start with parallel spins.", "The band gap is indirect, from the zone-boundary point k = (1, 0, 0) to Γ. The least direct gap lies at the zone-boundary point k = (1, 0, 0). Here k is in the reciprocal axes of the conventional cell."], "on_the_method": {"known_error": "On compounds with a large volume per atom in our tests, it missed measured formation enthalpies by 0.06 eV per atom and volumes by 1.7% on average. Its competing phases and elements may have used any of our builds. Put on one zero, their energies agreed within 0.13 meV per atom in nine of ten, but about one magnetic run in fifty ended in another state."}}, "run_times": {"relaxation_and_ground_state": ["The learned potential PET-MAD, first guess at the structure, which DFT may not use (8 atoms): 15 s on 4 vCPUs (AMD EPYC).", "r²SCAN+rVV10 single point, 3 runs (8 atoms): from 25 s (60 k-points, spin-polarised) to 31 s (192 k-points) on 4 vCPUs (AMD EPYC), summing to 81 s.", "r²SCAN+rVV10 relaxation (8 atoms, 105 k-points, 6 steps): 12 s on 16 vCPUs (AMD EPYC).", "r²SCAN+rVV10 single point with band energies (8 atoms, 5×5×5 k-mesh, bands at 164 k-points): 14 s on 16 vCPUs (AMD EPYC).", "r²SCAN+rVV10 single point with band energies (8 atoms, 5×5×5 k-mesh, bands at 10 k-points): 21 s on 4 vCPUs (AMD EPYC).", "Together these used 15 vCPU-minutes."]}}